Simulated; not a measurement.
{"formula": "MgCd2ZnTe4", "space_group": "I-4", "property": "point defect", "of": {"defect": "Al on Mg's site"}, "method": {"name": "DD-RSH-CAM supercell at one k-point, with the atoms held where r²SCAN+rVV10 left them after a search in PBEsol, and corrected for its size", "program": "VASP 6.6.1, with our DFT code for the band gap and the permittivities, and pydefect 0.10.1 for the correction", "known_error": "Seventeen donors' levels were 0.19 eV from measured ones on average, but the six deeper than 0.1 eV were 0.4 off and the worst 1.7."}, "notes": ["Charges from +1 to −1 were calculated, in a supercell of 48 atoms whose images lie 11.9 Å apart. There, at one mean-value k-point, away from Γ, VASP relaxed eleven defect structures with PBEsol, and then, with r²SCAN+rVV10, the best at each charge that the defect held. A relaxation stops, often at its first step in the second functional, once it is predicted to gain under 4 meV more in the first or 8 meV in the second, and that gain is counted. One that runs out of steps may have up to 50 meV left. The size correction (after Kumagai and Oba) uses a static permittivity of 9.5 to 9.6 by axis.", "Only the nearest neighbours are listed, so longer bonds may be left out.", "The remaining notes are on the crystal's structure and ground state.", "The gap in r²SCAN+rVV10 is typically 20 to 30% too narrow, by our tests.", "With spin–orbit coupling a gap in r²SCAN+rVV10 is usually too narrow, so it needn't be nearer the real one than the gap without."], "caution": "Some of these results are doubtful; see the notes after them.", "values": {"host_band_gap_eV": 2.62, "stable_charges": [1, 0, -1], "transition_levels": [{"charges": "+1/0", "above_valence_band_eV": 2.6, "below_conduction_band_eV": 0.02, "kind": "shallow donor"}, {"charges": "0/-1", "above_valence_band_eV": 2.61, "below_conduction_band_eV": 0.01}]}, "structure": {"cell": {"a": 6.387, "c": 12.766}, "sites": [["Mg", "2a", 0, 0, 0], ["Cd", "2b", 0, 0, 0.5], ["Cd", "2c", 0, 0.5, 0.25], ["Zn", "2d", 0, 0.5, 0.75], ["Te", "8g", 0.2345, 0.2593, 0.8711]], "relaxed_in": "r²SCAN+rVV10", "starting_structure": "a calculated one from the Open Quantum Materials Database"}, "ground_state": {"method": "r²SCAN+rVV10", "program": "our DFT code", "energy_above_hull_meV_per_atom": 8, "magnetic_order": "none"}, "notes_on_the_results": {"notes": ["VASP then ran DD-RSH-CAM on three of the defect's structures and on the perfect cell, with the atoms held. Those are the states that were stable in r²SCAN or might become so, and the hybrid hasn't tested any other charge. The valence-band top is the perfect cell's highest level, moved by r²SCAN's step from its k-point to the true top, and the gap of 2.6 eV is DD-RSH-CAM's by our DFT code. These values leave out spin–orbit coupling, which narrows the ground state's gap by 0.26 eV. DD-RSH-CAM's share of exact exchange falls from 100% at short range to 15% at long range, which is the inverse of the crystal's electronic permittivity, and is half way between at 0.4 Å.", "As the Fermi level rises through the gap, the defect's charge goes from +1 to 0, then −1. (+1/0) is shallow: no deeper state of its electron was found, and a hydrogen-like model with a calculated band mass of 0.14 free-electron masses binds it by roughly 0.021 eV. (0/−1) lies 2.61 eV above the valence-band top and 0.01 eV below the conduction-band bottom.", "Counting from the valence-band top, the study from r²SCAN+rVV10's energies, in HSE06's gap of 2.1 eV, has (+1/0) shallow, about 0.021 eV from the conduction-band bottom by a hydrogen-like model.", "At a charge of +1, it has 4 Te at 2.65 Å, where Mg had 4 Te at 2.77 Å. At a charge of −1, it has 3 Te at 2.78 to 2.82 Å, 2 Cd at 2.93 to 3.14 Å and 1 Zn at 3.27 Å, where Mg had 4 Te at 2.77 Å (of which 1 Te is now 4.32 Å away), and lies 1.9 Å off the site.", "A shallow level's depth isn't the hybrid's own, since the model takes its mass and permittivity from the study in r²SCAN. The level (0/−1) lies so near the conduction-band bottom that the charge −1 may not be stable."]}, "run_times": {"this_property": ["Our DFT code, r²SCAN DFPT permittivity and Born charges with their ground state (8 atoms, 75 k-points, 7×7×7 k-mesh for the density and further k-points of its own for the field's response): 54 s on 16 vCPUs (AMD EPYC).", "Our DFT code, RPA@r²SCAN dielectric matrix at one q-point with its ground state (8 atoms, 4 k-points, 1,086 empty bands, 150 eV screening cutoff): 30 s on 16 vCPUs (AMD EPYC).", "Our DFT code, DD-RSH-CAM single point (8 atoms, 32 k-points): 46 s on 16 vCPUs (AMD EPYC).", "Our DFT code, DD-RSH-CAM's screened stand-in single point with band energies (8 atoms, 32 k-points, bands at 1 k-point): 54 s on 16 vCPUs (AMD EPYC).", "Our DFT code, r²SCAN single point, 2 runs (8 atoms): 14 s (128 k-points) and 20 s (32 k-points) on 4 vCPUs.", "Our DFT code, r²SCAN single point with band energies (8 atoms, 32 k-points, bands at 49 k-points): 5 s on 16 vCPUs (AMD EPYC).", "Our DFT code, r²SCAN single point with band energies, 2 runs (8 atoms): 6 s (75 k-points, bands at 4 k-points) and 12 s (32 k-points, bands at 13 k-points) on 4 vCPUs.", "Our DFT code, HSE06 single point with band energies (8 atoms, 32 k-points, bands at 1 k-point): 43 s on 16 vCPUs (Intel Xeon).", "Our DFT code, r²SCAN DFPT Γ-point phonons, permittivity and Born charges with their ground state (8 atoms, 75 k-points, 7×7×7 k-mesh for the density and further k-points of its own for the field's response): 3.4 min on 4 vCPUs (Intel Xeon 6975P-C).", "pydefect, finite-size charge corrections, 13 runs: 1 to 2 s each on 4 vCPUs (Intel Xeon), summing to 24 s.", "Its runs, timed or not, include those on the perfect crystal, and the semilocal search for the defect's structures."]}}